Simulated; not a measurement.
{"formula": "Ge2.667Si0.333N4", "space_group": "P6_3/m", "property": "random alloy", "of": {"alloy": "(Ge1-xSix)3N4", "x": 0.111}, "method": {"name": "r²SCAN on a special quasirandom cell of 126 atoms, at 0 K and without the entropy of mixing; the gap is HSE06's without spin–orbit coupling, self-consistent on one k-point, plus what a dense mesh adds in the end members, and with degenerate band edges averaged", "program": "The DFT code, and icet 4.0 for the arrangement", "known_error": "In our tests on 150 semiconductors to which it gave 1 to 4 eV, HSE06 missed the measured gap by 0.3 eV on average, and was up to about 1 eV too narrow in ionic ones; in 15 alloys, mostly of tetrahedral semiconductors, its bowing was 0.2 eV off on average."}, "notes": ["In our tests two codes' mixing energies differed by up to 1.3 meV per atom, which here would be 0.03 eV in the interaction parameter.", "The distances are means over each shared site's 4 nearest atoms.", "The formation energy is relative to diamond Ge, diamond Si and N₂ molecules."], "caution": "Some of these results are doubtful; see the notes after them.", "structure": {"cell": {"a": 7.993, "c": 3.06}, "sites": [[{"Ge": 0.889, "Si": 0.111}, "6h", 0.1718, 0.4062, 0.25], ["N", "2c", "1/3", "2/3", 0.25], ["N", "6h", 0.3305, 0.3023, 0.25]], "relaxed_in": "r²SCAN", "starting_structure": "one between the relaxed Ge3N4 and Si3N4, both begun in the structure of Ge3N4, which is a calculated one from the Materials Project"}, "values": {"band_gap_eV": 3.97, "band_gap_with_spin_orbit_eV": 3.97, "gap_type": null, "valence_top_at": "Γ", "conduction_bottom_at": "Γ", "end_members_gaps_in_this_structure_eV": {"Ge3N4": 3.7, "Si3N4": 5.77}, "mixing_energy_meV_per_atom": 3.0, "interaction_parameter_eV_per_shared_site": 0.071, "formation_energy_eV_per_atom": -0.285, "density_g_per_cm3": 5.08, "volume_Å3_per_atom": 12.09, "volume_above_vegards_law_percent": -0.1, "mean_nearest_neighbour_distances_Å": {"Ge–N": 1.84, "Si–N": 1.75}}, "ground_state": {"method": "r²SCAN", "program": "dft", "energy_above_hull_meV_per_atom": 3}, "notes_on_the_results": {"notes": ["The direct and indirect gaps are too close to tell which is the smaller.", "The bowing is of the gap at Γ, which is 3.70 eV in Ge3N4 and 6.01 in Si3N4.", "The structure is the supercell's average, in Ge3N4's symmetry, and the atoms lie up to 0.12 Å from its sites. A learned potential took the relaxation's first steps, and DFT finished it."]}, "run_times": {"this_property": ["r²SCAN single point, 2 runs (14 atoms): 8 s (72 k-points, spin-polarised) and 11 s (300 k-points) on 4 vCPUs (AMD EPYC).", "r²SCAN relaxation (14 atoms, 72 k-points, 4 steps): 9 s on 4 vCPUs (AMD EPYC).", "r²SCAN single point with band energies, 2 runs (14 atoms, 72 k-points): 7 s (bands at 3 k-points) and 12 s (bands at 67 k-points) on 4 vCPUs (AMD EPYC).", "The learned potential PET-MAD, first guess at the structure, which DFT may not use (14 atoms): 14 s on 4 vCPUs (AMD EPYC).", "r²SCAN single point, 4 runs (14 atoms): from 8 s (72 k-points, spin-polarised) to 11 s (72 k-points) on 4 vCPUs (AMD EPYC), summing to 37 s.", "r²SCAN relaxation (14 atoms, 72 k-points, 4 steps): 9 s on 4 vCPUs (AMD EPYC).", "r²SCAN relaxation (126 atoms, 2×2×2 k-mesh, 4 steps): 57 s on 16 vCPUs (AMD EPYC).", "r²SCAN single point with band energies, 4 runs (14 atoms): from 5 s (9 k-points, bands at 4 k-points) to 12 s (72 k-points, bands at 65 k-points) on 4 vCPUs (AMD EPYC), summing to 29 s.", "r²SCAN single point with band energies (126 atoms, 1 k-point, bands at 2 k-points): 30 s on 16 vCPUs (AMD EPYC).", "The learned potential PET-MAD, relaxations of the shaken end members, with the choice of their supercell (126 atoms): 65 s on 4 vCPUs (AMD EPYC).", "HSE06 single point with band energies, 4 runs (14 atoms, bands at 4 k-points): from 12 s (63 k-points) to 37 s (9 k-points) on 16 vCPUs (AMD EPYC), summing to 85 s.", "icet and the learned potential PET-MAD, search for a special quasirandom structure, and its relaxation to start DFT from (126 atoms): 59 s on 4 vCPUs (AMD EPYC).", "r²SCAN+SOC single point with band energies, 2 runs (14 atoms, 9 k-points, bands at 4 k-points): 9 to 12 s each on 4 vCPUs (AMD EPYC).", "HSE06 single point with unfolded bands (126 atoms, 1 k-point, bands at 2 k-points): 27 min on 16 vCPUs (AMD EPYC).", "Together these used 8.3 vCPU-hours.", "Its runs, timed or not, include those on its pure end members."]}}